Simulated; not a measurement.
{"formula": "ZnMnO2", "space_group": "I-42d", "property": "lattice thermal conductivity", "of": {"temperature_K": 300}, "method": {"name": "the phonons' Boltzmann equation with three-phonon, four-phonon and isotope scattering but none by spins, and wave-like tunnelling between branches, on forces from r²SCAN+U", "program": "The DFT code, phono3py 4.13 and FourPhonon 1.3, with our own scripts for the force constants", "known_error": "In our test of r²SCAN near 300 K on 44 crystals that are bonded in three dimensions, it lay typically 13% above single crystals' measured values and 50% above polycrystals', and one in ten was off by a factor of 2. None of those was a metal or a magnet, or held hydrogen."}, "notes": ["The conductivity is a mean over directions, for the perfect lattice as it is at 0 K, whether or not that survives to this temperature.", "The force constants were fitted to the forces in 140 randomly displaced supercells, with Born charges found by perturbation theory with PBEsol+U, on the crystal as relaxed in that, with a U of 3.9 eV on Mn.", "The forces are those of the antiferromagnetic state that was calculated, at 0 K. Heat that the spins carry is left out, and so is their scattering of phonons. That scattering would lower the lattice's part, above all where the spins are disordered. In our test at 300 K, MnF₂, MnO and MnTe, and NiO and Fe₂O₃ with a U, came out at 0.7 to 1.4 times their measured conductivities, but Cr₂O₃ at 3.4 times.", "The strongest bonds set the cubic forces' share, which says little of a loosely held atom.", "The carriers' medians are weighted by the heat that each mode carries, and that of the free path needn't be the product of the other two. These medians follow whichever modes still carry the heat, so more scattering can raise them.", "Branches are counted from the lowest at each wavevector.", "The phonons' mesh has 1,210 wavevectors, and a listed mode's share of the heat is that of all its equivalent wavevectors together. The modes nearest Γ also stand for the longer waves that the mesh misses, so their shares, and those of the lowest frequencies, depend on the mesh. The four-phonon rates are sampled at random, so the lifetime and share of a mode that is scattered mostly that way can be far off.", "Tunnelling between branches is in the conductivity, and is left out of the shares of the heat and of the medians.", "The grains' walls are taken to scatter every phonon. The values by axis within one grain include tunnelling.", "The crystal is taken as perfectly ordered, and any mixing of its elements on one kind of site, as in a solid solution, would usually lower the conductivity, and greatly if their masses differ widely.", "The heat capacity and the diffusivity too are the vibrations' alone.", "Wavevectors q are in the reciprocal axes of the conventional cell.", "The remaining notes are on the crystal's structure and ground state.", "In our tests on oxides of divalent Mn or Ni, the gap in r²SCAN with a U was mostly too narrow, by up to 1.8 eV.", "r²SCAN+U can choose the wrong magnetic order, or give one to a crystal that really has none."], "structure": {"cell": {"a": 4.67, "c": 9.179}, "sites": [["Zn", "4a", 0, 0, 0], ["Mn", "4b", 0, 0, 0.5], ["O", "8d", 0.2356, 0.25, 0.125]], "relaxed_in": "r²SCAN+U (U = 1.7 eV on Mn)", "starting_structure": "a calculated one from the Open Quantum Materials Database"}, "values": {"conductivity_W_per_m_K": 26, "conductivity_by_axis_W_per_m_K": {"a": 26, "b": 26, "c": 26}, "isotopically_pure_conductivity_W_per_m_K": 27, "conductivity_in_100_nm_grains_W_per_m_K": 14, "conductivity_by_axis_within_one_100_nm_grain_W_per_m_K": {"a": 14, "b": 14, "c": 13}, "frequency_below_which_heat_is_carried_in_100_nm_grains_cm-1": {"50%": 88, "90%": 184}, "percent_of_heat_by_the_lowest_three_branches_in_100_nm_grains": 59, "lattice_thermal_diffusivity_mm2_per_s": 9.7, "isochoric_heat_capacity_MJ_per_m3_K": 2.69, "heat_carriers": {"median_free_path_nm": 97, "median_speed_km_per_s": 2.9, "median_lifetime_ps": 31, "percent_of_heat_capacity_that_carries_half_the_heat": 1.7}, "frequency_below_which_heat_is_carried_cm-1": {"50%": 70, "90%": 140}, "percent_of_heat_by_frequency_cm-1": {"0 to 20": 4, "20 to 40": 12, "40 to 60": 24, "60 to 80": 21, "80 to 100": 13, "100 to 120": 8, "120 to 140": 7, "140 to 160": 3, "160 to 180": 2, "180 to 200": 1, "over 200": 4}, "percent_of_heat_by_branch": {"1": 20, "2": 29, "3": 27, "4": 3, "5": 3, "6": 4, "7 to 24": 13}, "modes_that_carry_the_most_heat": [{"branch": 3, "at": "q = (1/11, 0, 1/5)", "equivalent_wavevectors": 8, "frequency_cm-1": 58, "speed_km_per_s": 5.9, "lifetime_ps": 100, "percent_of_heat": 6.3}, {"branch": 3, "at": "q = (1/11, 0, 0)", "equivalent_wavevectors": 4, "frequency_cm-1": 36, "speed_km_per_s": 5.5, "lifetime_ps": 110, "percent_of_heat": 3.1}, {"branch": 3, "at": "q = (1/11, 1/11, 0)", "equivalent_wavevectors": 4, "frequency_cm-1": 54, "speed_km_per_s": 5.8, "lifetime_ps": 100, "percent_of_heat": 2.8}, {"branch": 3, "at": "q = (1/11, 1/11, 1/5)", "equivalent_wavevectors": 8, "frequency_cm-1": 77, "speed_km_per_s": 6.2, "lifetime_ps": 47, "percent_of_heat": 2.7}, {"branch": 3, "at": "q = (0, 0, 1/5)", "equivalent_wavevectors": 2, "frequency_cm-1": 44, "speed_km_per_s": 5.9, "lifetime_ps": 120, "percent_of_heat": 2.3}, {"branch": 2, "at": "q = (1/11, 0, 1/5)", "equivalent_wavevectors": 8, "frequency_cm-1": 34, "speed_km_per_s": 3.4, "lifetime_ps": 100, "percent_of_heat": 2.0}, {"branch": 2, "at": "q = (1/11, 0, 0)", "equivalent_wavevectors": 4, "frequency_cm-1": 17, "speed_km_per_s": 2.8, "lifetime_ps": 240, "percent_of_heat": 1.7}, {"branch": 2, "at": "q = (2/11, 1/11, 2/5)", "equivalent_wavevectors": 16, "frequency_cm-1": 55, "speed_km_per_s": 3.7, "lifetime_ps": 46, "percent_of_heat": 1.6}], "heat_capacity_weighted_anharmonic_linewidth_percent_of_frequency": 0.83, "cubic_forces_at_classical_thermal_displacements_percent_of_harmonic": 24, "four_phonon_percent_of_heat_carrying_phonons_scattering": 18, "tunnelling_percent_of_conductivity": 2}, "ground_state": {"method": "r²SCAN+U", "program": "dft", "energy_above_hull_meV_per_atom": 15, "magnetic_order": "antiferromagnetic"}, "notes_on_the_results": {"notes": ["The conductivity would be 23% higher without four-phonon scattering, and 2% lower in the relaxation-time approximation.", "Our own correction for the longest sound waves, which phono3py's mesh samples poorly, gives 10% of the conductivity.", "By the fitted force constants, the lowest optical mode at Γ is 124 cm⁻¹, moving the atoms mostly perpendicular to c, with 56% of its kinetic energy on Mn, 31% on Zn and 14% on O; and the lowest mode of the waves that double the cell, at q = (1/2, 0, 1/2), is 80 cm⁻¹, with 64% of its kinetic energy on Zn, 20% on Mn and 16% on O. A mode can be low because its atoms are heavy, so these shares needn't show which atom is held most loosely.", "A separate calculation of its harmonic spectrum, by frozen waves, found no imaginary mode at its own wavevectors."]}, "run_times": {"this_property": ["Drawing of randomly displaced supercells: 1 s on 4 vCPUs (AMD EPYC).", "r²SCAN+U single point, 116 runs (spin-polarised): from 5 s (24 atoms, 24 k-points) to 31 s (40 atoms, 36 k-points) on 16 vCPUs (AMD EPYC), summing to 25 min.", "r²SCAN+U single point, 28 runs (24 atoms, spin-polarised): from 15 s (16 k-points) to 24 s (18 k-points) on 4 vCPUs (AMD EPYC), summing to 9.6 min.", "PBEsol+U single point, 3 runs (8 atoms, spin-polarised): from 6 s (5×5×5 k-mesh) to 13 s (8×8×8 k-mesh) on 4 vCPUs (AMD EPYC), summing to 29 s.", "PBEsol+U relaxation (8 atoms, 200 k-points, spin-polarised, 4 steps): 13 s on 4 vCPUs (AMD EPYC).", "PBEsol+U single point with band energies, 2 runs (8 atoms, 400 k-points, spin-polarised): 13 s (bands at 3 k-points) and 19 s (bands at 150 k-points) on 4 vCPUs (AMD EPYC).", "PBEsol+U DFPT permittivity and Born charges with their ground state (8 atoms, 245 k-points, 9×9×9 k-mesh for the density and further k-points of its own for the field's response, spin-polarised): 51 s on 16 vCPUs (AMD EPYC).", "phono3py and FourPhonon, phonon Boltzmann transport with three-phonon scattering and randomly sampled four-phonon processes, after a fit of force constants to given forces (8 atoms, 1,210 three-phonon q-points): 2.8 min on 16 vCPUs (Intel Xeon).", "Together these used 8.5 vCPU-hours."]}}